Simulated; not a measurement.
{"title": "A matched pair for the selective deposition of Ru: Ru(C₆H₆)(chd), with no inhibitor, on Ru(0001) and on ZrO₂", "precursor": "Ru(C₆H₆)(chd) [(benzene)(1,3-cyclohexadiene)ruthenium]", "co-reactant": "H₂ [hydrogen]", "series": ["Selective deposition: each precursor, with no inhibitor, on two surfaces. The first is bare Ru(0001), and the second is hydroxylated monoclinic ZrO₂(-111), with 4.5 bridging OH per nm²", "Selective deposition: Ru(C₆H₆)(chd) [(benzene)(1,3-cyclohexadiene)ruthenium], with no inhibitor, on two surfaces. The first is bare Ru(0001), and the second is each member in turn"], "method": "Plane-wave PAW DFT, on periodic slabs. Learned potentials quenched any glass and proposed the poses and paths, and r²SCAN+rVV10 refined the lowest, so it gives the structures, bond lengths and charges. The other functionals' energies are single points on those structures, with hybrids only where the slab has a gap. A lower pose or path may exist, and only a few sorts of first reaction were searched.", "known_errors": "Such calculations failed our test of whether they predict a measured selectivity. A kinetic rule, which we fixed beforehand, turned their energies into a call of growth on one surface, on the other, or with no selectivity. It was right for 22 of 50 published cases (44%), where always saying “no selectivity” is right for 25. Of the 25 selective cases it got 6 and had 3 backwards, and it called 9 of the other 25 selective. Where all the functionals agreed it was right for 19 of 38. On 24 further cases it got 11, as does that same guess. This tests the slabs, the energies and that rule together, and says nothing of any one energy's accuracy. The simpler comparisons of rates that are given here weren't tested themselves, and neither they nor the methods' agreement should be read as a forecast of whether or where a film grows. Each surface is one small, ideal patch, which is taken to stay as it is. A rate is that of the most reactive site that was found, however scarce, so a face with few such sites can seem as reactive as one with many. Steps, grain boundaries, dirt, later reactions, the precursor's decomposition in the gas and the growth of nuclei are left out, so a ratio of first steps' rates isn't a film's selectivity. This method's transition states missed our check against measurements: r²SCAN+rVV10 put 18 of 19, mostly of small molecules on silicon and metals, lower against the gas than experiments do, and was off by 0.38 eV on average (76% of their mean size, or 3.7 decades in a rate at 250 °C), and rev-vdW-DF2 by 0.30 eV (59%). A second check judged r²SCAN+rVV10's mean errors by pass marks that we fixed beforehand. Its measurements are mostly of small molecules, and its desorptions mostly of weakly bound ones, near 200 K. The 55 free-energy barriers to desorption from metals were 22% off, mostly too high, which passes, but is no better than guessing one value for all (rev-vdW-DF2 was 30% off, mostly too low, and misses). Without Au and Ag r²SCAN+rVV10's error is 32%, which would miss. The 31 on bare oxides and graphite were 18% off, which passes (rev-vdW-DF2 was 29% off, and misses). The 20 prefactors of desorption were 1.5 decades off, mostly too high, which only just passes, but is no better than guessing one value for all. The 16 free-energy barriers to a first reaction on metals were 26% off, mostly too low, which misses (rev-vdW-DF2 was 26% off, mostly too low, and misses). The 14 free-energy barriers to a layer's decomposition on metals were 51% off, mostly too high, which misses, and is no better than guessing one value for all (rev-vdW-DF2 was 50% off, and misses). The worst was four times too high, in a perfect layer that left its fragments no free site, and 3 more layers gave no value. The 10 chances that a precursor reacts at a collision were 4.2 decades off, too high in 8, which misses, and is no better than guessing one value for all (rev-vdW-DF2 was 4.0 decades off, too high in 8, and misses). About half of those references are our estimates from the dose that saturates a face, whereas the calculation is for its best site. The 12 chances that H₂ or CH₄ reacts at a collision with a metal were 1.6 decades off, too high in 12, which passes (rev-vdW-DF2 was 1.0 decades off, too high in 10, and passes). The 43 full layers' densities were 27% off, which misses. On metals the outcome was right for 42 of 43 molecules that react on heating, and 18 of 27 that leave whole, which misses. Another 5 of its slowest cases hadn't ended. No rate was checked for a precursor of Mo, Ru or Hf, on a native oxide, or for any precursor on a layer.", "definitions": "Energies are electronic ones, in eV, with no zero-point term. A binding energy, a top and a reaction energy count from the surface and the molecule apart, and are negative where they lie lower. A reaction's top is its highest saddle, or what stands in for one, and its products may lie higher still. Its barrier is that top above the whole molecule's bound state, as it's given. No barrier was searched between that state and the gas or a path's start, so the desorption barrier is taken as the binding's size. A reaction's values are those of the site where its path was followed, and its product may lie lower at another. A table of the fastest reaction's rates takes each method's own fastest at each temperature. A star marks what is bound to the surface, and ·H a molecule or ligand that has taken up a hydrogen.", "rates": {"about": "Rates are by transition-state theory, from each named method's energies on r²SCAN+rVV10's structures, with a value for each temperature. The spread is the range of the methods' logarithms. rev-vdW-DF2 and optB88-vdW are close kin, so their agreement shows little. Gases are ideal, with their translation, rigid rotation, symmetry number and spin. Calculated vibrations are r²SCAN+rVV10's harmonic ones, of the whole molecule and of the surface's light atoms that it engages. A small imaginary one counts as real, and any under 50 cm⁻¹ is raised to that. Estimated vibrations come from a rule of ours, which turns a gas's rigid motions into soft vibrations and is fitted to calculated ones, so their prefactors are only typical ones. On 919 calculated states, most of them outside that fit, it misses the free energy's thermal part by 12% on average (about 13-fold in a rate at 280 °C), and by far more with bulky ligands, so it's shifted to match a like calculated state where there is one. Where H₂ meets a precursor's fragment, the estimate for a top or an added product is instead the median of the like calculated ones, which misses those by 7% on average. Every site is taken to cover 0.2 nm², to match the calculated one, to ignore its neighbours and to trap each molecule that strikes it while it's empty. Desorption follows from that by detailed balance. “At once” marks a constant over kT/h, about 10¹³ s⁻¹, where this theory fails and no spread is given. A reaction's rate is how fast an unreacted site is converted for good, if that were its only reaction. A product can fall back until its by-product leaves, or until a further step uses it up, which is assumed to take a second. Only the time that a site spends unreacted is counted, so a rate can exceed that step's. An H atom that splits off an arriving molecule on a metal is assumed not to return. The rate includes the wait for a molecule, so it can't exceed the collisions, and methods that all reach that limit may still differ on the barrier. Tunnelling, other conformers and a weakly bound molecule's free gliding are left out, so the spread isn't the whole error. These are single steps on an ideal face, and not rates of growth.", "celsius": [150, 250, 350], "pressures_Pa": {"precursor": 10, "co-reactant": 100}}, "surfaces": {"Ru(0001)": {"is": "bare Ru(0001)", "work_function_eV": {"r²SCAN+rVV10": 5.15}}, "ZrO₂": {"is": "hydroxylated monoclinic ZrO₂(-111), with 4.5 bridging OH per nm²", "note": "Every OH bridges two Zr, whereas half of those on the like face of HfO₂ are terminal, so the two differ in their sites as well as their cation.", "slab's_band_edges_from_the_vacuum_eV": {"r²SCAN+rVV10": {"highest_filled": -6.52, "lowest_empty": -2.09}, "HSE06-D3(BJ)": {"highest_filled": -7.22, "lowest_empty": -1.67}}}}, "precursor_on_the_clean_surfaces": {"Ru(0001)": {"cell": "1.01 nm², 64 atoms before the gas, 3×3 k-points and 510 eV", "doubts": ["Some of these results are doubtful; see the notes after them."], "whole_molecule": {"shortest_distances_Å": {"its Ru to the face's Ru": 2.24, "its C to the face's Ru": 2.18}, "its_most_stretched_bond": "Ru–C, by 113%", "bader_charge_of_the_bound_molecule_e": -0.78, "binding_energy_eV": {"r²SCAN+rVV10": -4.02, "rev-vdW-DF2": -3.43, "optB88-vdW": -3.23, "spread": "0.79 eV (20%)"}, "vibrations": "calculated", "desorption": {"log10_prefactor_per_second_at_250_C": 19.8, "log10_rate_constant_per_second": {"r²SCAN+rVV10": [-29.0, -19.7, -13.3], "rev-vdW-DF2": [-21.9, -13.9, -8.5], "optB88-vdW": [-19.6, -12.0, -6.9], "spread": [9.4, 7.7, 6.4]}}}, "fastest_reaction_by_r²SCAN+rVV10_at_250_C": {"equation": "Ru(C₆H₆)(chd) → C₁₂H₁₃Ru* + H*, by C–H scission", "doubts": ["Its top is the highest structure on the lowest way through all that DFT's search calculated, and may be no true saddle.", "Some of these results are doubtful; see the notes after them."], "sort": "scission of one of its C–H bonds", "lengths_at_its_top_Å": {"C–H, parting": 1.62}, "bader_charge_of_the_gas's_atoms_at_its_end_e": -1.18, "barrier_eV": {"r²SCAN+rVV10": 0.5, "rev-vdW-DF2": 0.48, "optB88-vdW": 0.54, "spread": "0.06 eV (12%)"}, "reaction_energy_eV": {"r²SCAN+rVV10": -4.11, "rev-vdW-DF2": -3.49, "optB88-vdW": -3.22, "spread": "0.89 eV (22%)"}, "vibrations": "calculated", "log10_prefactor_per_second_at_250_C": 13.5, "notes_on_the_results": {"doubts": ["An approximate top stands in for its transition state, so its rate is rough. By r²SCAN+rVV10 at 250 °C its H could return within a second, so its rate holds only if that H is carried off.", "On its path the molecule comes near its periodic image, so the values include that contact."]}}, "log10_rate_of_the_fastest_reaction_per_site_per_second": {"r²SCAN+rVV10": [4.2, 4.2, 4.1], "rev-vdW-DF2": [4.2, 4.2, 4.1], "optB88-vdW": [4.2, 4.2, 4.1], "spread": [0.0, 0.0, 0.0]}, "other_reactions": [{"equation": "Ru(C₆H₆)(chd) → Ru(chd)* + C₆H₆*", "doubts": ["Some of these results are doubtful; see the notes after them."], "r²SCAN+rVV10": {"reaction_energy_eV": -4.12}, "notes_on_the_results": {"doubts": ["At 250 °C its product mostly falls back.", "One of its bonds parts where no saddle was located, so its saddle is that of another stage.", "On its path the molecule comes near its periodic image, so the values include that contact."]}}], "notes_on_the_results": {"doubts": ["The bound molecule comes within 2.1 Å of its periodic image, so its energy includes that contact.", "The bound molecule has a bond far longer than in the gas (Ru–C, by 113%), so it's only loosely called whole. Its binding, and the barriers that count from it, are those of a molecule that has already opened or partly come apart."]}}}, "co_reactant_on_the_clean_surface": {"Ru(0001)": {"cell": "1.01 nm², 64 atoms before the gas, 3×3 k-points and 510 eV", "doubts": ["Some of these results are doubtful; see the notes after them."], "whole_molecule": {"shortest_distances_Å": {"its H to the face's Ru": 1.7}, "its_most_stretched_bond": "H–H, by 28%", "bader_charge_of_the_bound_molecule_e": -0.07, "binding_energy_eV": {"r²SCAN+rVV10": -0.68, "rev-vdW-DF2": -0.51, "optB88-vdW": -0.43, "spread": "0.25 eV (37%)"}, "vibrations": "calculated", "desorption": {"log10_prefactor_per_second_at_250_C": 14.7, "log10_rate_constant_per_second": {"r²SCAN+rVV10": [7.1, 8.5, 9.5], "rev-vdW-DF2": [9.1, 10.2, 10.9], "optB88-vdW": [10.1, 11.0, 11.6], "spread": [3.0, 2.5, 2.1]}}}, "fastest_reaction_by_r²SCAN+rVV10_at_250_C": {"equation": "H₂ → H* + H*", "doubts": ["Some of these results are doubtful; see the notes after them."], "sort": "scission of its H–H bond", "lengths_at_its_top_Å": {"H–H, parting": 1.17}, "bader_charge_of_the_gas's_atoms_at_its_end_e": -0.56, "barrier_eV": {"r²SCAN+rVV10": 0.02, "rev-vdW-DF2": 0.03, "optB88-vdW": 0.04, "spread": "0.02 eV"}, "top_eV": {"r²SCAN+rVV10": -0.66, "rev-vdW-DF2": -0.48, "optB88-vdW": -0.38, "spread": "0.28 eV (42%)"}, "reaction_energy_eV": {"r²SCAN+rVV10": -1.38, "rev-vdW-DF2": -1.17, "optB88-vdW": -1.04, "spread": "0.34 eV (25%)"}, "vibrations": "calculated", "notes_on_the_results": {"doubts": ["By r²SCAN+rVV10 at 250 °C its H could return within a second, so its rate holds only if that H is carried off."]}}, "log10_rate_of_the_fastest_reaction_per_site_per_second": {"r²SCAN+rVV10": [6.3, 6.2, 6.2], "rev-vdW-DF2": [6.3, 6.2, 6.2], "optB88-vdW": [6.3, 6.2, 6.2], "spread": [0.0, 0.0, 0.0]}, "notes_on_the_results": {"doubts": ["The bound molecule has a bond far longer than in the gas (H–H, by 28%), so it's only loosely called whole."]}}}, "comparison": {"about": "These are calculated steps on ideal slabs, and no forecast of whether or where a film grows, even where the methods agree. A rule that we built on such steps called 22 of 50 published cases of selective deposition rightly (44%), where always saying “no selectivity” gets 25. What follows comes from the same states as the rates above. The precursor's uptake is how often an empty site gains it for at least a second. Where the bound molecule stays that long, every collision is assumed to count, less any that a calculated saddle before that state turns back. Otherwise it's the collisions times the chance of its likeliest reaction that leaves its central atom there. It has a range where a product can fall back or carry that atom off, or where the whole molecule, if it ignored its neighbours, would fill most sites but leaves within a second, as the further step that uses that state up takes a second or no time. Where r²SCAN+rVV10 has a by-product leave within that second, its calculated exit is the further step, and gives no range.", "log10_of_the_precursor's_uptake_on_Ru(0001)_over_that_on_ZrO₂": {"r²SCAN+rVV10": ["9.4 to 19.3", "8.8 to 16.8", "8.3 to 14.9"], "rev-vdW-DF2": ["11.8 to 22.1", "10.7 to 19.6", "9.9 to 17.3"], "optB88-vdW": ["7.9 to 17.8", "7.5 to 15.4", "7.3 to 13.7"], "spread": [4.3, 4.2, 3.6]}, "at_250_C": "By r²SCAN+rVV10, on Ru(0001) the precursor binds by 4.0 eV and stays, and is assumed to be taken up at every collision, which is an upper limit, as any barrier on its way in is left out. On Ru(0001) its bound state already has a bond far longer than in the gas, and so is partly reacted. On ZrO₂ the precursor is taken up by reacting (Ru(C₆H₆)(chd) → Ru(C₆H₆)* + chd), at under 10^-10 s⁻¹, or at about 10^-5 s⁻¹ if the product of another path (O–H* + Ru(C₆H₆)(chd) → O–Ru(C₆H₆)(chd·H)*), which can fall back, is used up at once. On ZrO₂ that reaction may have an easier way than the one that is given, so the rate may be too low. Its calculated uptake is at least tenfold faster on Ru(0001) by all 3 methods."}}